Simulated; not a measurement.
{"film": "Co", "face": "Co(0001)", "precursor": "Co(iPr-amd)2", "co_reactants": ["(CH3)3CNH2"], "abbreviations": {"HiPr-amd": "N,N'-diisopropylacetamidine, C8H18N2", "iPr-amd": "N,N'-diisopropylacetamidinate, C8H17N2"}, "about": "A calculated cycle of thermal atomic layer deposition (ALD), in growth on one face of the film itself, so it says nothing of nucleation on another material. Its values are calculated, and use a measurement only where they say so. The precursor and the process may never have been tried, and volatility wasn't calculated. * marks an adsorbed species, (g) a gas and (s) a solid. Formulas show which atoms are joined, and no multiple bonds.", "caveat": "In rev-vdW-DF2's tests of this slab with Cl, CO and an adatom, a finer k-mesh than the energies' moved an energy of adsorption by up to 0.02 eV (1.2%), a wider cell (where the site was the same) by 0.01 eV (0.7%), and more held layers by 0.02 eV (0.9%), where the percentages are of those energies' mean size. r²SCAN+rVV10 makes the clean slab a stronger magnet than rev-vdW-DF2 does (1.80 μB an atom against 1.67), and can stand apart on it: counted from CH₄ and H₂, it puts a C atom 0.67 eV higher, against at most 0.13 on the pure metals without spin.", "series": ["Thermal ALD on Co(0001) with (CH3)3CNH2, in which the metal's precursor changes", "Thermal ALD on Co(0001) from Co(iPr-amd)2, in which the co-reactant changes", "Thermal ALD from Co(iPr-amd)2 and (CH3)3CNH2, in which the film or its face changes"], "conditions": "Co(iPr-amd)2 at 10 Pa for 2 s, then (CH3)3CNH2 at 100 Pa for 10 s, each followed by 5 s in vacuum.", "method": {"slab": "The slab was cut from the crystal at rev-vdW-DF2's lattice (a = 2.478, c = 4.003 Å), and is 6.0 Å thick, with its lowest 50% of atoms held. It's a magnet in rev-vdW-DF2, with up to 1.7 μB on an atom, and the learned potentials that proposed its structures take no spin.", "dft": "Plane-wave PAW DFT in our DFT code. Each adsorbed fragment and each step was calculated alone on a slab about 11 to 14 Å wide. Learned potentials proposed poses and paths, and rev-vdW-DF2 gave the structures and the adsorbates' harmonic vibrations. r²SCAN+rVV10, optB88-vdW and RPBE are single points on those. optB88-vdW is close kin to rev-vdW-DF2, so their agreement shows little. RPBE has no dispersion, and can leave a molecule unbound on those structures, which acts as a false barrier to its landing, so its kinetics means little for bulky precursors.", "network": "The steps were listed by rule: the loss of each ligand, the scissions of small fragments, chosen transfers of H and of ligands, and the ways to volatile products. A step outside that list may be faster. A metal complex or silane that any of our cycles doses is taken only in the pose in which it lands, even where a step makes it on the face. Some have a form that is lower by 0.2 to about 2 eV, so such a step can be far too slow. A larger ligand breaks down only by the one or two routes that a rough search with the learned potential PET-MAD found easiest, and takes H in one order. That choice matters: for one Ru precursor, adding other cycles' carbon fragments cut the growth 7 to 600 times, and the precursor's own deposition thousands of times.", "rates": "Harmonic transition-state theory, on the adsorbates' own modes less a saddle's lowest, with those under 50 cm⁻¹ raised to that, and ideal gases with their full entropy. There's no tunnelling, and equivalent paths count once. Diffusion and a molecule's landing in its adsorbed state are assumed to have no barrier. An atom joins or leaves a solid, with no barrier, as a bare adatom. On a flat face a lone one usually lies well above the solid, so the last ligand may leave more easily at a real step or island. A metal atom can also do so with one of the face's O, as at a kink, and in a further run with one halogen. Either can give etching, which may or may not be real. Where DFT's layers of a compound film's own elements, or of Al or Zn, gather into islands, atoms also pass straight between those and the solids, which can speed etching as well as growth, though a step's values are a lone adatom's. Other atoms first have to leave theirs.", "simulation": "Our own mean-field rate equations, with 15 sites a nm² and nothing fitted to measurements, ran from the clean face for up to 100 cycles. Residues can go on building up for thousands, so even a growth that isn't marked as still changing may later fall, or stop. By-products never return, one with a metal, Si or B but no C or H leaves no faster than its vapour pressure in that functional allows (where it isn't also a reactant, and the calculated solids and 100 Pa of O2 can make it up; RPBE's is often many powers of ten above the others', and can give false etching), and the face keeps its structure. In a cycle, residues stay on top and block the face, and a solid that their chemical potentials favour is only noted. The precursor was also run by itself, on the steps that all its cycles on this face share, and once more with its metal's carbides, nitrides, oxides and phosphides free to grow and one atomic layer of the film within reach. Any carbon of its own can also become graphite, with no barrier, in a third such run, and in no other. In those three its own O, and its N except on a nitride, are crowded as its other fragments are. No other solid has a surface of its own, so the model can miss the growth of an oxide that ends a real window. The cycles ended sooner only where they repeated exactly, or were very slow to integrate. Any others are marked as still changing if their deposit varied by over 5% plus 0.005 atoms a nm² in the last 30, unless they swing. A swing's mean can depend on the time steps. Bare foreign adatoms that are under 1e-20 a site name no solid, unless the face also holds islands of them, or bare carbon chains.", "crowding": "A fragment's binding weakens as in DFT's layers of it, or of one with the same two or more atoms other than H, and steeply beyond the densest, which a small cell can make too sharp for a large ligand. Any other, and NH3, is raised by the layer's spreading pressure times its van der Waals footprint, and if it's volatile by at most its binding. Any attraction in DFT's layers is left out, unless single atoms gather into islands. A gas with a calculated vapour pressure counts as volatile above 1e-4 Pa, a sharp switch that can itself start or stop the growth. Only this cycle's own layers lend their curves, so another cycle on this face may crowd the same fragment differently. A molecule that may lie on top of the layer takes almost no room, so one that evaporates slowly can pile up past a layer. A metal complex's saddle is raised as its reactants are, and any other by the mean of its two sides. There are no hydrogen bonds between unlike species, so NH3 and H2O are hindered too much. In 5678 of our rev-vdW-DF2 calculations of a fragment or a saddle in a layer of another, made after this rule was chosen, the mean rise was 0.52 eV, and 0.80 eV by this rule, whose mean error was 0.50 eV (77% of the rises' mean size). 40% of those layers were of O, CO, Cl or F, and 75% on pure metals. A full layer can jam, since a step's products need their whole size in it, which can give a false lack of growth. Growth can be very sensitive to those sizes: making one residue 7% smaller cut one cycle's a hundredfold, and giving fragments that differ only in H their own sizes, in place of one, moved some onsets by over 200 K, in several functionals alike. The model also assumes that H crowds only H, that bare metal atoms crowd only each other, that a co-reactant's own O, N, halogen, Si, B, Al or Zn species crowd only each other (but for O beside a halide or oxide precursor), and that all the rest crowd each other. In DFT's layers those groups do crowd each other. The assumption stands in for a real layer's defects and for reactions on top of it, so the groups' amounts can add up to more than a real face holds. One further run has a single group. Where a layer was calculated in two cells, and its lone fragment binds more strongly in the wider one than in the narrower, that gain is left out, as is any smaller repulsion."}, "checks_against_measurements": ["This model missed our pass mark against published processes (70% of each outcome right, and temperatures within 50 K, better than guessing their median and 75% in order). So did an earlier version, whose cases guided its changes. It ran at its own doses, on flat faces, and is fitted to no case, but wasn't built blind to any. Growth counted, self-limited or not, at any temperature that the paper tried, unless one foreign solid stayed favoured. The figures are rev-vdW-DF2's. Its new cases are too few for a pass. Of 6 processes that grew the metal, it grew it in 3, but all of those are just old cases with one more dose. In 6 that grew an oxide or a nitride, it grew no metal, but nothing else either. For 7 precursors, its temperatures of decomposition were a mean 219 K from the published ones (42% of the absolute temperature; +162 K with its sign), or 120 K (23%; +40 K) if their carbon can become graphite, against 85 K for guessing their median. Many of the published ones are only upper bounds, and one is disputed. On the old cases, which are no test of the changes, it grew the metal in 19 of the 24 that did (RPBE in 4, and rev-vdW-DF2 in 2 if every adsorbate crowds every other), and wrongly in 3 of the 11 that didn't. It was off by 78 K (16%; +58 K) in 18 lowest reported temperatures of growth, against 47 K for guessing, and by 267 K (50%; +255 K) in 8 of decomposition, or 126 K (24%; +37 K) with graphite, against 86 K. Temperatures outside 50 to 650 °C count as those ends, and without graphite 9 of the 15 precursors didn't decompose below 650 °C. Most of the processes that grew the metal burn the ligands of Ru, Rh or Ir, and none confirms the model's growth from a chloride, or of a silicide or an aluminide.", "The model also missed our pass mark on published processes for Co, Cu, Ni, Pt, W and four nitrides, with no silicide or aluminide among them. They were listed beforehand, but the model was then changed after runs on closely related cycles, and a few weren't calculated. In rev-vdW-DF2 it grew the metal in 13 of 15 that did (7 if every adsorbate crowds every other, and 4 in RPBE), though two of those were only a Cu precursor's own decomposition. The count stayed at 13 until more of nitrogen's steps were added, which made it 14, but that came after these results had been seen, so the gain is no test. It grew the metal in just 2 of 12 more that had been set aside as poorer tests. It grew a conducting nitride in 2 of 10 that did, and only from 450 °C. Of 28 that gave an oxide, another nitride or nothing, it wrongly grew the conductor in 11 (4 with that crowding), and nothing in 14. With O₂ or O₃ as the only co-reactant, all 12 processes of Co, Cu, Ni and W really gave oxides, but it gave the metal in 7. It was off by a mean 122 K (23% of the absolute temperature; +89 K with its sign) in 11 lowest reported temperatures of growth, most of all on the nitrides, against 79 K for guessing their median. In 11 temperatures of decomposition, many only bounds and none on Cu or Ni, it was off by 264 K (51%; +264 K), or 135 K (26%; +84 K) with graphite, against 66 K. Those figures count as 650 °C the 2 that didn't grow below that, and the 7 that didn't decompose (1 with graphite).", "Against the tabulated enthalpies of 26 whole reactions of 12 precursors (halides, carbonyls and RuO₄), for each molecule of precursor, the mean absolute error was 1.57 eV (47% of the mean size) in rev-vdW-DF2, 1.59 (47%) in r²SCAN+rVV10, 1.94 (57%) in optB88-vdW and 1.76 (52%) in RPBE. Every one was too far uphill in every method, so the methods' spread doesn't show this error. VASP repeated three of them in all but RPBE, and was a further 0.05 to 0.36 eV uphill (2% to 13% of the error). In rev-vdW-DF2, 93 differences between them of over 0.3 eV (5.1 on average) were 15% off, and 95% had the right sign. So rev-vdW-DF2 missed our pass mark (0.5 eV and 15%). For 3 that burn two precursors' ligands, the mean absolute error was 5.53 eV (8.9% of the mean size) in rev-vdW-DF2, 4.46 (7.1%) in r²SCAN+rVV10, 5.67 (9.1%) in optB88-vdW and 4.88 (7.8%) in RPBE. So rev-vdW-DF2 missed our pass mark (the same).", "Against 15 barriers of small molecules on Ru, Rh, Ir and NiAl, derived from measurements (three are those of functionals that match molecular beams, one of them RPBE), the mean absolute error was 0.41 eV (46% of the mean size) in rev-vdW-DF2, 0.50 (55%) in r²SCAN+rVV10, 0.35 (39%) in optB88-vdW and 0.16 (18%) in RPBE. On average rev-vdW-DF2 put the 7 from the gas 0.56 eV (77%) too low, the 5 splittings on the surface 0.29 eV (31%) too low and the 3 recombinations 0.28 eV (22%) too high. In rev-vdW-DF2, 29 differences between them of over 0.2 eV (0.87 on average) were 58% off, and 86% had the right sign. So rev-vdW-DF2 missed our pass mark (0.2 eV and 25%, with differences under 50% off and 85% right in sign). RPBE met it. Trends between faces are barely tested. No measured case had a halogen, a precursor or a large ligand, or was on Mo or a silicide.", "Against 9 binding energies of H, O and small molecules on Ru, Rh and Ir, derived from measurements, the mean absolute error was 0.33 eV (29% of the mean size) in rev-vdW-DF2, 0.49 (43%) in r²SCAN+rVV10, 0.33 (29%) in optB88-vdW and 0.29 (25%) in RPBE. In rev-vdW-DF2, all of them were too strong. RPBE's error is mostly that of NH₃ and two alkanes, which it binds too weakly or not at all. In rev-vdW-DF2, 7 differences between them of over 0.2 eV (0.61 on average) were 25% off, and 100% had the right sign. So rev-vdW-DF2 missed our pass mark (0.2 eV and 25%, with differences under 50% off and 85% right in sign). Trends between faces are barely tested. No measured case had a halogen, a precursor or a large ligand, or was on Mo or a compound."], "this_network": {"fragments": 82, "steps": {"with a saddle": 122, "left out for want of a value": 1}, "layers": 12, "left_out": ["CH3NH2* → CH3* + NH2*"]}, "how_steps_are_given": "Each functional's list is the reaction energy and the barrier (electronic, in eV), and log10 of the rate constant per second at 200, 300 and 400 °C. All are for the bare face, and count from reactants that lie apart, so crowding changes them. A rate is the constant times each reactant's coverage, and a landing's is for one site at its dose's pressure. The bonds and the prefactor are rev-vdW-DF2's, and the prefactor goes with the electronic barrier at 300 °C. The lists of fastest steps rank only scissions, chosen transfers and desorption, and not additions or most other reverse steps, which may be faster.", "cycle": {"simulation": "rev-vdW-DF2's at 400 °C", "outcome": "no growth of Co, with solid C favoured", "route": "A closed route for one unit of film, which doesn't run at any useful rate. It's pieced together from the commonest steps in any of that simulation's cycles, with a preference for taking up a co-reactant and for ordinary by-products.", "net": {"reaction": "Co(iPr-amd)2(g) + 9/10 (CH3)3CNH2(g) → Co(s) + 9/10 CH3C(CH2)NH2(g) + 39/10 CH3CH2CH3(g) + 6/5 CHCNH2(g) + 14/5 HCN(g)", "electronic energy, and free energy at 200, 300 and 400 °C with each gas at 1 bar, in eV": {"rev-vdW-DF2": [5.62, -0.62, -1.8, -2.97], "r²SCAN+rVV10": [6.7, 0.45, -0.73, -1.89], "optB88-vdW": [5.59, -0.65, -1.83, -3.0], "RPBE": [3.36, -2.88, -4.06, -5.23]}, "agreement": "The functionals agree on the sign at 300 °C, where they differ by up to 3.33 eV, or 158% of its mean size.", "by_other_methods": {"about": "Enthalpy at 298 K, partly from measurement. The gases and the solid's free atoms are in each method, in Gaussians, with rev-vdW-DF2's vibrations. The atoms condense by their elements' measured enthalpies of sublimation (CRC Handbook, 2000), and a compound forms from its elements in rev-vdW-DF2. It has no spin–orbit coupling, whose lowering of a heavy atom would put deposition further downhill. No rate or simulation uses it. Against the tabulated enthalpies of 12 reductions of gaseous halides and oxides by H₂, the mean absolute error was 0.46 eV (20% of the mean size) in ωB97M-V, 0.55 (23%) in ωB97M(2) and 0.35 (15%) in CCSD(T). So ωB97M-V missed our pass mark (0.5 eV and 15%). On the 26 reactions by which the slabs' methods were checked, the mean absolute error was 0.72 eV (21% of the mean size) in ωB97M-V, 0.85 (25%) in ωB97M(2) and 0.32 (9.4%) in CCSD(T). On the 3 that burn ligands, the mean absolute error was 1.68 eV (2.7% of the mean size) in ωB97M-V, 1.68 (2.7%) in ωB97M(2) and 0.32 (2.1%) in CCSD(T) (on the 1 that gave a value). No scored case had Rh or Ir. The double hybrid ωB97M(2) can break down on Ni and Co complexes: it gives 4.0 eV for Ni(CO)4 → Ni + 4 CO, over twice CCSD(T)'s 1.9. No scored case had Co.", "enthalpy_at_25_°C_eV": {"ωB97M-V": 5.24, "ωB97M(2)": 5.35}}}, "doses": [{"dose": "Co(iPr-amd)2", "sum": "Co(iPr-amd)2(g) → Co(s) + 39/10 CH3CH2CH3(g) + 14/5 HCN(g) + 3/2 C* + 6/5 N*", "steps": [{"step": "Co(iPr-amd)2(g) → Co(iPr-amd)2*", "rev-vdW-DF2": [-3.02, 0.0, 3.6, 3.6, 3.6], "r²SCAN+rVV10": [-3.11, 0.0, 3.6, 3.6, 3.6], "optB88-vdW": [-3.23, 0.0, 3.6, 3.6, 3.6], "RPBE": [1.28, 1.28, -18.5, -16.0, -14.3]}, {"step": "Co(iPr-amd)2* → Co(iPr-amd)* + iPr-amd*", "note": "Its top is the highest of several saddles.", "rev-vdW-DF2": [-0.56, 0.71, 5.1, 6.4, 7.3], "r²SCAN+rVV10": [-0.61, 0.5, 7.5, 8.3, 8.9], "optB88-vdW": [-0.42, 0.79, 4.3, 5.7, 6.7], "RPBE": [-0.76, 1.03, 1.7, 3.6, 4.9], "bonds_at_the_saddle": "Co–N 2.87 Å", "log10_prefactor": 12.7}, {"step": "Co(iPr-amd)* → Co* + iPr-amd*", "rev-vdW-DF2": [0.1, 0.55, 6.9, 7.9, 8.6], "r²SCAN+rVV10": [0.1, 0.55, 6.8, 7.8, 8.5], "optB88-vdW": [0.12, 0.57, 6.7, 7.7, 8.4], "RPBE": [0.16, 0.85, 3.7, 5.3, 6.4], "bonds_at_the_saddle": "Co–N 2.61 Å", "log10_prefactor": 12.7}, {"step": "iPr-amd* → CH3CH(CH2)NC(CH3)NCH(CH3)CH3* + H*", "times": "2", "rev-vdW-DF2": [-0.18, 0.77, 5.5, 6.6, 7.4], "r²SCAN+rVV10": [-0.29, 0.87, 4.4, 5.7, 6.7], "optB88-vdW": [0.01, 0.94, 3.7, 5.1, 6.2], "RPBE": [0.35, 1.31, -0.3, 1.9, 3.4], "bonds_at_the_saddle": "C–H 1.58 Å", "log10_prefactor": 13.4}, {"step": "CH3CH(CH2)NC(CH3)NCH(CH3)CH3* → CH3CH(CH)NC(CH3)NCH(CH3)CH3* + H*", "times": "2", "rev-vdW-DF2": [-0.08, 0.54, 8.9, 9.7, 10.3], "r²SCAN+rVV10": [0.06, 0.83, 5.8, 7.2, 8.1], "optB88-vdW": [-0.08, 0.58, 8.4, 9.3, 10.0], "RPBE": [-0.18, 0.65, 7.7, 8.7, 9.5], "bonds_at_the_saddle": "C–H 1.70 Å", "log10_prefactor": 14.5}, {"step": "CH3CH(CH)NC(CH3)NCH(CH3)CH3* → CH3CH(CH)NC(CH3)NCH(CH2)CH3* + H*", "times": "2", "rev-vdW-DF2": [-0.06, 0.74, 6.5, 7.6, 8.4], "r²SCAN+rVV10": [-0.07, 0.92, 4.6, 6.0, 7.0], "optB88-vdW": [0.13, 0.82, 5.6, 6.9, 7.8], "RPBE": [0.39, 0.95, 4.2, 5.7, 6.8], "bonds_at_the_saddle": "C–H 1.57 Å", "log10_prefactor": 14.1}, {"step": "CH3CH(CH)NC(CH3)NCH(CH2)CH3* → CH3CH(CH)NC(CH3)NCH(CH)CH3* + H*", "times": "2", "rev-vdW-DF2": [-0.2, 0.56, 8.6, 9.4, 10.0], "r²SCAN+rVV10": [-0.4, 0.76, 6.4, 7.6, 8.5], "optB88-vdW": [-0.17, 0.52, 8.9, 9.7, 10.3], "RPBE": [-0.14, 0.48, 9.4, 10.1, 10.6], "bonds_at_the_saddle": "C–H 1.68 Å", "log10_prefactor": 14.3}, {"step": "CH3CH(CH)NC(CH3)NCH(CH)CH3* → CH3CH(C)NC(CH3)NCH(CH)CH3* + H*", "times": "2", "rev-vdW-DF2": [-0.09, 0.48, 9.0, 9.8, 10.3], "r²SCAN+rVV10": [0.47, 0.93, 4.2, 5.8, 6.9], "optB88-vdW": [-0.09, 0.5, 8.8, 9.6, 10.2], "RPBE": [-0.13, 0.51, 8.7, 9.5, 10.1], "bonds_at_the_saddle": "C–H 1.59 Å", "log10_prefactor": 14.0}, {"step": "CH3CH(C)NC(CH3)NCH(CH)CH3* → CH3CH(CH)NC(CH3)N* + CH3CHC*", "times": "2", "rev-vdW-DF2": [-0.54, 0.58, 7.8, 8.8, 9.5], "r²SCAN+rVV10": [-0.9, 0.26, 11.3, 11.6, 11.9], "optB88-vdW": [-0.5, 0.62, 7.4, 8.4, 9.2], "RPBE": [-0.53, 0.82, 5.2, 6.7, 7.7], "bonds_at_the_saddle": "C–N 2.01 Å", "log10_prefactor": 13.9}, {"step": "CH3CH(CH)NC(CH3)N* → CH3CH(C)NC(CH3)N* + H*", "times": "2", "rev-vdW-DF2": [-0.21, 0.53, 8.7, 9.5, 10.1], "r²SCAN+rVV10": [0.38, 0.8, 5.9, 7.2, 8.1], "optB88-vdW": [-0.24, 0.57, 8.3, 9.2, 9.8], "RPBE": [-0.41, 0.62, 7.7, 8.7, 9.4], "bonds_at_the_saddle": "C–H 1.69 Å", "log10_prefactor": 14.2}, {"step": "CH3CH(C)NC(CH3)N* → CH3C(N)N* + CH3CHC*", "times": "2", "rev-vdW-DF2": [-0.18, 0.75, 6.0, 7.3, 8.2], "r²SCAN+rVV10": [-0.38, 0.47, 8.9, 9.7, 10.2], "optB88-vdW": [-0.1, 0.81, 5.3, 6.7, 7.7], "RPBE": [0.06, 1.08, 2.4, 4.3, 5.7], "bonds_at_the_saddle": "C–N 2.04 Å", "log10_prefactor": 13.8}, {"step": "CH3C(N)N* → CH3CN* + N*", "times": "2", "rev-vdW-DF2": [-0.34, 0.81, 5.2, 6.7, 7.7], "r²SCAN+rVV10": [-0.01, 1.06, 2.5, 4.4, 5.8], "optB88-vdW": [-0.33, 0.78, 5.4, 6.8, 7.8], "RPBE": [-0.22, 0.84, 4.9, 6.4, 7.5], "bonds_at_the_saddle": "C–N 1.96 Å", "log10_prefactor": 13.7}, {"step": "CH3CHC* → CH2CHC* + H*", "times": "1/10", "rev-vdW-DF2": [-0.06, 0.84, 5.1, 6.4, 7.4], "r²SCAN+rVV10": [-0.16, 0.99, 3.6, 5.1, 6.3], "optB88-vdW": [0.1, 0.95, 4.1, 5.5, 6.6], "RPBE": [0.33, 1.13, 2.0, 3.9, 5.2], "bonds_at_the_saddle": "C–H 1.57 Å", "log10_prefactor": 13.9}, {"step": "CH2CHC* → CHCHC* + H*", "times": "1/10", "rev-vdW-DF2": [-0.05, 0.45, 9.6, 10.2, 10.7], "r²SCAN+rVV10": [0.1, 0.67, 7.3, 8.3, 9.1], "optB88-vdW": [-0.01, 0.5, 9.0, 9.8, 10.3], "RPBE": [0.05, 0.56, 8.4, 9.3, 9.9], "bonds_at_the_saddle": "C–H 1.66 Å", "log10_prefactor": 14.2}, {"step": "CH3CN* → CH2CN* + H*", "times": "2", "rev-vdW-DF2": [0.39, 0.87, 5.1, 6.4, 7.4], "r²SCAN+rVV10": [0.44, 1.07, 2.9, 4.7, 5.9], "optB88-vdW": [0.45, 0.96, 4.0, 5.6, 6.7], "RPBE": [0.56, 1.07, 2.9, 4.6, 5.9], "bonds_at_the_saddle": "C–H 1.60 Å", "log10_prefactor": 14.0}, {"step": "CH2CN* → CHCN* + H*", "times": "2", "rev-vdW-DF2": [0.15, 0.84, 5.3, 6.6, 7.6], "r²SCAN+rVV10": [0.02, 0.94, 4.2, 5.8, 6.8], "optB88-vdW": [0.22, 0.9, 4.6, 6.1, 7.1], "RPBE": [0.3, 0.96, 4.0, 5.6, 6.7], "bonds_at_the_saddle": "C–H 1.59 Å", "log10_prefactor": 14.0}, {"step": "CHCHC* → CHC* + CH*", "times": "1/10", "rev-vdW-DF2": [-0.07, 0.83, 4.9, 6.4, 7.4], "r²SCAN+rVV10": [-0.01, 0.93, 3.8, 5.5, 6.6], "optB88-vdW": [-0.05, 0.88, 4.4, 5.9, 7.1], "RPBE": [-0.01, 0.91, 4.1, 5.7, 6.8], "bonds_at_the_saddle": "C–C 2.00 Å", "log10_prefactor": 13.7}, {"step": "CHCN* → CN* + CH*", "times": "2", "rev-vdW-DF2": [-0.37, 0.61, 6.1, 7.2, 8.0], "r²SCAN+rVV10": [-0.04, 0.8, 4.1, 5.6, 6.6], "optB88-vdW": [-0.41, 0.58, 6.4, 7.5, 8.2], "RPBE": [-0.31, 0.67, 5.5, 6.7, 7.6], "bonds_at_the_saddle": "C–C 2.24 Å", "log10_prefactor": 12.6}, {"step": "CHC* → C2* + H*", "times": "1/10", "rev-vdW-DF2": [0.48, 1.22, 1.7, 3.8, 5.3], "r²SCAN+rVV10": [0.34, 1.28, 1.1, 3.3, 4.9], "optB88-vdW": [0.49, 1.25, 1.4, 3.5, 5.1], "RPBE": [0.53, 1.31, 0.8, 3.1, 4.7], "bonds_at_the_saddle": "C–H 1.69 Å", "log10_prefactor": 14.6}, {"step": "C2* → 2 C*", "times": "1/10", "rev-vdW-DF2": [0.29, 1.45, -2.0, 0.7, 2.5], "r²SCAN+rVV10": [1.29, 2.15, -9.4, -5.5, -2.7], "optB88-vdW": [0.31, 1.49, -2.4, 0.3, 2.2], "RPBE": [0.58, 1.64, -4.0, -1.0, 1.1], "bonds_at_the_saddle": "C–C 1.90 Å", "log10_prefactor": 13.4}, {"step": "CH* → C* + H*", "times": "21/10", "rev-vdW-DF2": [0.28, 1.03, 3.3, 5.1, 6.3], "r²SCAN+rVV10": [0.4, 1.22, 1.3, 3.4, 4.9], "optB88-vdW": [0.33, 1.09, 2.7, 4.5, 5.9], "RPBE": [0.44, 1.2, 1.6, 3.6, 5.1], "bonds_at_the_saddle": "C–H 1.66 Å", "log10_prefactor": 14.2}, {"step": "CH3CHC* + H* → CH3CHCH*", "times": "39/10", "rev-vdW-DF2": [0.31, 0.56, 7.4, 8.4, 9.2], "r²SCAN+rVV10": [0.2, 0.61, 6.8, 7.9, 8.7], "optB88-vdW": [0.3, 0.57, 7.2, 8.3, 9.0], "RPBE": [0.27, 0.58, 7.1, 8.2, 9.0], "bonds_at_the_saddle": "C–H 1.60 Å", "log10_prefactor": 13.3}, {"step": "CH3CHCH* + H* → CH3CHCH2*", "times": "39/10", "rev-vdW-DF2": [0.02, 0.52, 7.7, 8.7, 9.4], "r²SCAN+rVV10": [-0.09, 0.59, 7.0, 8.1, 8.9], "optB88-vdW": [-0.03, 0.53, 7.6, 8.7, 9.4], "RPBE": [-0.04, 0.54, 7.5, 8.5, 9.3], "bonds_at_the_saddle": "C–H 1.67 Å", "log10_prefactor": 13.3}, {"step": "CH3CHCH2* + H* → CH3CH2CH2*", "times": "39/10", "rev-vdW-DF2": [0.35, 0.5, 7.6, 8.5, 9.2], "r²SCAN+rVV10": [0.37, 0.51, 7.4, 8.4, 9.1], "optB88-vdW": [0.33, 0.53, 7.3, 8.3, 9.0], "RPBE": [0.23, 0.48, 7.8, 8.7, 9.4], "bonds_at_the_saddle": "C–H 1.47 Å", "log10_prefactor": 13.0}, {"step": "CH3CH2CH2* + H* → CH3CH2CH3*", "times": "39/10", "rev-vdW-DF2": [0.05, 0.9, 3.9, 5.7, 7.0], "r²SCAN+rVV10": [0.18, 1.11, 1.6, 3.8, 5.4], "optB88-vdW": [-0.16, 0.79, 5.0, 6.6, 7.8], "RPBE": [-0.56, 0.64, 6.6, 8.0, 8.9], "bonds_at_the_saddle": "C–H 1.63 Å", "log10_prefactor": 13.6}, {"step": "CH3CH2CH3* → CH3CH2CH3(g)", "times": "39/10", "rev-vdW-DF2": [0.34, 0.34, 11.8, 12.3, 12.6], "r²SCAN+rVV10": [0.42, 0.42, 10.9, 11.6, 12.0], "optB88-vdW": [0.42, 0.42, 10.9, 11.6, 12.0], "RPBE": [-0.23, 0.0, 13.0, 13.1, 13.1], "log10_prefactor": 15.3}, {"step": "C* + N* → CN*", "times": "4/5", "rev-vdW-DF2": [-0.22, 1.63, -3.7, -0.7, 1.4], "r²SCAN+rVV10": [-1.23, 1.17, 1.2, 3.4, 4.9], "optB88-vdW": [-0.25, 1.64, -3.8, -0.8, 1.4], "RPBE": [-0.56, 1.47, -2.0, 0.7, 2.6], "bonds_at_the_saddle": "C–N 1.82 Å", "log10_prefactor": 13.6}, {"step": "CN* + H* → HCN*", "times": "14/5", "rev-vdW-DF2": [-0.03, 0.89, 4.2, 5.9, 7.0], "r²SCAN+rVV10": [0.04, 1.07, 2.4, 4.3, 5.7], "optB88-vdW": [-0.03, 0.91, 4.0, 5.7, 6.9], "RPBE": [-0.04, 0.91, 4.0, 5.7, 6.9], "bonds_at_the_saddle": "C–H 1.60 Å", "log10_prefactor": 13.7}, {"step": "HCN* → HCN(g)", "times": "14/5", "rev-vdW-DF2": [1.91, 1.91, -3.1, 0.4, 2.8], "r²SCAN+rVV10": [2.08, 2.08, -4.9, -1.1, 1.5], "optB88-vdW": [1.76, 1.76, -1.4, 1.7, 3.9], "RPBE": [1.01, 1.01, 6.5, 8.3, 9.5], "log10_prefactor": 17.2}, {"step": "Co* → Co(s)", "reaction_energy_eV": {"rev-vdW-DF2": -1.03, "r²SCAN+rVV10": -0.95, "optB88-vdW": -0.98, "RPBE": -0.94}}]}, {"dose": "(CH3)3CNH2", "sum": "9/10 (CH3)3CNH2(g) + 3/2 C* + 6/5 N* → 9/10 CH3C(CH2)NH2(g) + 6/5 CHCNH2(g)", "steps": [{"step": "(CH3)3CNH2(g) → (CH3)3CNH2*", "times": "9/10", "rev-vdW-DF2": [-1.14, 0.0, 5.0, 4.9, 4.9], "r²SCAN+rVV10": [-1.28, 0.0, 5.0, 4.9, 4.9], "optB88-vdW": [-1.21, 0.0, 5.0, 4.9, 4.9], "RPBE": [-0.12, 0.0, 1.3, 1.3, 1.3]}, {"step": "(CH3)3CNH2* → CH3C(CH2)(CH3)NH2* + H*", "times": "9/10", "rev-vdW-DF2": [0.1, 0.83, 5.0, 6.2, 7.2], "r²SCAN+rVV10": [0.05, 0.93, 3.9, 5.4, 6.4], "optB88-vdW": [0.23, 0.94, 3.8, 5.3, 6.4], "RPBE": [0.54, 1.17, 1.4, 3.3, 4.7], "bonds_at_the_saddle": "C–H 1.58 Å", "log10_prefactor": 13.6}, {"step": "CH3C(CH2)(CH3)NH2* → CH3C(CH)(CH3)NH2* + H*", "times": "9/10", "rev-vdW-DF2": [-0.27, 0.39, 10.2, 10.7, 11.1], "r²SCAN+rVV10": [-0.14, 0.55, 8.5, 9.3, 9.9], "optB88-vdW": [-0.2, 0.46, 9.4, 10.1, 10.6], "RPBE": [-0.13, 0.52, 8.8, 9.5, 10.1], "bonds_at_the_saddle": "C–H 1.61 Å", "log10_prefactor": 14.2}, {"step": "CH3C(CH)(CH3)NH2* → CH3C(C)(CH3)NH2* + H*", "times": "9/10", "rev-vdW-DF2": [-0.26, 0.28, 11.1, 11.5, 11.8], "r²SCAN+rVV10": [-0.13, 0.49, 8.8, 9.6, 10.2], "optB88-vdW": [-0.23, 0.31, 10.8, 11.2, 11.5], "RPBE": [-0.2, 0.38, 10.0, 10.6, 11.0], "bonds_at_the_saddle": "C–H 1.62 Å", "log10_prefactor": 14.0}, {"step": "CH3C(C)(CH3)NH2* → CH3C(C)(CH2)NH2* + H*", "times": "9/10", "rev-vdW-DF2": [0.3, 1.18, 1.5, 3.4, 4.8], "r²SCAN+rVV10": [0.29, 1.27, 0.5, 2.6, 4.1], "optB88-vdW": [0.44, 1.29, 0.4, 2.5, 4.0], "RPBE": [0.67, 1.43, -1.1, 1.2, 2.9], "bonds_at_the_saddle": "C–H 1.61 Å", "log10_prefactor": 13.8}, {"step": "CH3C(C)(CH2)NH2* → CH3C(CH2)NH2* + C*", "times": "9/10", "rev-vdW-DF2": [0.03, 0.58, 7.0, 8.0, 8.7], "r²SCAN+rVV10": [0.23, 0.75, 5.2, 6.5, 7.4], "optB88-vdW": [0.04, 0.62, 6.5, 7.6, 8.4], "RPBE": [0.18, 0.76, 5.0, 6.4, 7.3], "bonds_at_the_saddle": "C–C 2.01 Å", "log10_prefactor": 13.1}, {"step": "CH3C(CH2)NH2* → CH3C(CH2)NH2(g)", "times": "9/10", "rev-vdW-DF2": [1.53, 1.53, 2.5, 5.3, 7.2], "r²SCAN+rVV10": [1.63, 1.63, 1.5, 4.5, 6.5], "optB88-vdW": [1.43, 1.43, 3.6, 6.2, 8.0], "RPBE": [0.12, 0.12, 13.0, 13.1, 13.1], "log10_prefactor": 18.8}, {"step": "C* + N* → CN*", "times": "6/5", "values": "as above"}, {"step": "CN* + H* → CNH*", "times": "6/5", "rev-vdW-DF2": [0.43, 1.17, 1.7, 3.8, 5.3], "r²SCAN+rVV10": [0.73, 1.26, 0.7, 3.0, 4.6], "optB88-vdW": [0.37, 1.17, 1.6, 3.8, 5.3], "RPBE": [0.18, 1.07, 2.8, 4.7, 6.1], "bonds_at_the_saddle": "N–H 1.36 Å", "log10_prefactor": 14.1}, {"step": "CNH* + H* → CNH2*", "times": "6/5", "rev-vdW-DF2": [-0.19, 1.0, 1.6, 3.5, 4.8], "r²SCAN+rVV10": [-0.07, 1.13, 0.2, 2.3, 3.8], "optB88-vdW": [-0.18, 1.07, 0.9, 2.9, 4.2], "RPBE": [-0.19, 1.15, 0.0, 2.1, 3.6], "bonds_at_the_saddle": "N–H 1.46 Å", "log10_prefactor": 12.3}, {"step": "CNH2* + C* → CCNH2*", "times": "6/5", "rev-vdW-DF2": [-0.13, 0.8, 3.8, 5.3, 6.3], "r²SCAN+rVV10": [-0.7, 0.67, 5.2, 6.5, 7.4], "optB88-vdW": [-0.13, 0.82, 3.6, 5.1, 6.2], "RPBE": [-0.3, 0.76, 4.3, 5.7, 6.7], "bonds_at_the_saddle": "C–C 1.91 Å", "log10_prefactor": 12.3}, {"step": "CCNH2* + H* → CHCNH2*", "times": "6/5", "rev-vdW-DF2": [-0.22, 0.67, 6.6, 7.8, 8.7], "r²SCAN+rVV10": [-0.34, 0.81, 5.1, 6.6, 7.7], "optB88-vdW": [-0.26, 0.68, 6.5, 7.8, 8.7], "RPBE": [-0.32, 0.69, 6.3, 7.6, 8.6], "bonds_at_the_saddle": "C–H 1.69 Å", "log10_prefactor": 13.7}, {"step": "CHCNH2* → CHCNH2(g)", "times": "6/5", "rev-vdW-DF2": [3.13, 3.13, -15.2, -9.5, -5.5], "r²SCAN+rVV10": [3.29, 3.29, -16.8, -10.8, -6.7], "optB88-vdW": [2.98, 2.98, -13.5, -8.1, -4.4], "RPBE": [2.11, 2.11, -4.3, -0.5, 2.2], "log10_prefactor": 18.1}]}]}, "competing_reactions": {"fastest_steps_of_each_reactant_and_ligand": {"Co(iPr-amd)2*": [{"step": "Co(iPr-amd)2* → Co(iPr-amd)* + iPr-amd*", "values": "as above"}, {"step": "Co(iPr-amd)2* + H* → Co(iPr-amd)* + HiPr-amd*", "note": "Its top is the highest of several saddles.", "rev-vdW-DF2": [-0.19, 0.98, 4.2, 6.0, 7.2], "r²SCAN+rVV10": [0.05, 1.07, 3.2, 5.2, 6.5], "optB88-vdW": [-0.04, 0.98, 4.2, 6.0, 7.2], "RPBE": [-0.2, 0.74, 6.7, 8.0, 9.0], "bonds_at_the_saddle": "Co–N 3.71 Å, N–H 1.45 Å", "log10_prefactor": 14.6}, {"step": "Co(iPr-amd)2* → Co(CH3CH(CH2)NC(CH3)NCH(CH3)CH3)(iPr-amd)* + H*", "rev-vdW-DF2": [-0.93, 0.87, 2.9, 4.3, 5.2], "r²SCAN+rVV10": [-0.93, 1.16, -0.2, 1.7, 3.1], "optB88-vdW": [-0.76, 1.03, 1.1, 2.8, 4.0], "RPBE": [-0.38, 1.54, -4.3, -1.6, 0.2], "bonds_at_the_saddle": "C–H 1.52 Å", "log10_prefactor": 11.9}, {"step": "Co(iPr-amd)2* → Co(iPr-amd)2(g)", "rev-vdW-DF2": [3.02, 3.02, -10.8, -5.1, -1.2], "r²SCAN+rVV10": [3.11, 3.11, -11.7, -5.9, -1.8], "optB88-vdW": [3.23, 3.23, -12.9, -6.9, -2.7], "RPBE": [-1.28, 0.0, 13.0, 13.1, 13.1], "log10_prefactor": 21.4}], "(CH3)3CNH2*": [{"step": "(CH3)3CNH2* → (CH3)3CNH2(g)", "rev-vdW-DF2": [1.14, 1.14, 5.8, 7.7, 9.1], "r²SCAN+rVV10": [1.28, 1.28, 4.3, 6.5, 8.0], "optB88-vdW": [1.21, 1.21, 5.0, 7.1, 8.5], "RPBE": [0.12, 0.12, 13.0, 13.1, 13.1], "log10_prefactor": 17.7}, {"step": "(CH3)3CNH2* → CH3C(CH2)(CH3)NH2* + H*", "values": "as above"}], "iPr-amd*": [{"step": "iPr-amd* → CH3CH(CH2)NC(CH3)NCH(CH3)CH3* + H*", "values": "as above"}]}, "the_precursor_alone": {"about": "One dose and purge of the precursor on the clean face at 400 °C, in rev-vdW-DF2's simulation.", "gases_given_off_less_taken_up_per_nm2": {"H2(g)": 14, "HCN(g)": 3.7, "Co(iPr-amd)2(g)": -0.97, "CH3CN(g)": 0.11, "HiPr-amd(g)": 0.014}, "left_on_each_nm2": {"C*": 11, "C2*": 0.18, "CN*": 0.071}, "one_of_its_routes": "Co(iPr-amd)2(g) → Co(s) + 4 HCN(g) + 15 H2(g) + 12 C*", "steps": [{"step": "Co(iPr-amd)2(g) → Co(iPr-amd)2*", "values": "as above"}, {"step": "Co(iPr-amd)2* → Co(iPr-amd)* + iPr-amd*", "values": "as above"}, {"step": "Co(iPr-amd)* → Co* + iPr-amd*", "values": "as above"}, {"step": "iPr-amd* → CH3CH(CH2)NC(CH3)NCH(CH3)CH3* + H*", "times": "2", "values": "as above"}, {"step": "CH3CH(CH2)NC(CH3)NCH(CH3)CH3* → CH3CH(CH)NC(CH3)NCH(CH3)CH3* + H*", "times": "2", "values": "as above"}, {"step": "CH3CH(CH)NC(CH3)NCH(CH3)CH3* → CH3CH(CH)NC(CH3)NCH(CH2)CH3* + H*", "times": "2", "values": "as above"}, {"step": "CH3CH(CH)NC(CH3)NCH(CH2)CH3* → CH3CH(CH)NC(CH3)NCH(CH)CH3* + H*", "times": "2", "values": "as above"}, {"step": "CH3CH(CH)NC(CH3)NCH(CH)CH3* → CH3CH(C)NC(CH3)NCH(CH)CH3* + H*", "times": "2", "values": "as above"}, {"step": "CH3CH(C)NC(CH3)NCH(CH)CH3* → CH3CH(CH)NC(CH3)N* + CH3CHC*", "times": "2", "values": "as above"}, {"step": "CH3CH(CH)NC(CH3)N* → CH3CH(C)NC(CH3)N* + H*", "times": "2", "values": "as above"}, {"step": "CH3CH(C)NC(CH3)N* → CH3C(N)N* + CH3CHC*", "times": "2", "values": "as above"}, {"step": "CH3C(N)N* → CH3CN* + N*", "times": "2", "values": "as above"}, {"step": "CH3CHC* → CH2CHC* + H*", "times": "4", "values": "as above"}, {"step": "CH2CHC* → CHCHC* + H*", "times": "4", "values": "as above"}, {"step": "CH3CN* → CH2CN* + H*", "times": "2", "values": "as above"}, {"step": "CH2CN* → CHCN* + H*", "times": "2", "values": "as above"}, {"step": "CHCHC* → CHC* + CH*", "times": "4", "values": "as above"}, {"step": "CHCN* → CN* + CH*", "times": "2", "values": "as above"}, {"step": "CHC* → CH* + C*", "times": "4", "rev-vdW-DF2": [0.49, 1.36, -1.0, 1.4, 3.2], "r²SCAN+rVV10": [1.23, 1.84, -6.2, -2.9, -0.5], "optB88-vdW": [0.47, 1.36, -1.1, 1.3, 3.1], "RPBE": [0.66, 1.48, -2.4, 0.3, 2.2], "bonds_at_the_saddle": "C–C 1.91 Å", "log10_prefactor": 13.3}, {"step": "CH* → C* + H*", "times": "8", "values": "as above"}, {"step": "CN* + H* → HCN*", "times": "2", "values": "as above"}, {"step": "CH* + N* → HCN*", "times": "2", "rev-vdW-DF2": [0.03, 1.24, -0.1, 2.2, 3.9], "r²SCAN+rVV10": [-0.79, 0.91, 3.4, 5.1, 6.3], "optB88-vdW": [0.06, 1.26, -0.3, 2.0, 3.7], "RPBE": [-0.16, 1.16, 0.8, 3.0, 4.5], "bonds_at_the_saddle": "C–N 1.89 Å", "log10_prefactor": 13.1}, {"step": "HCN* → HCN(g)", "times": "4", "values": "as above"}, {"step": "2 H* → H2*, with no saddle by assumption", "times": "15", "note": "Many starts of H2* fell apart as they relaxed on the learned potential PET-MAD, so the simulation lets it split and rejoin with no saddle, beside any path that has one. DFT didn't test that.", "reaction_energy_eV": {"rev-vdW-DF2": 0.81, "r²SCAN+rVV10": 0.94, "optB88-vdW": 0.78, "RPBE": 0.78}}, {"step": "H2* → H2(g)", "times": "15", "rev-vdW-DF2": [0.29, 0.29, 11.6, 12.0, 12.3], "r²SCAN+rVV10": [0.34, 0.34, 11.0, 11.6, 11.9], "optB88-vdW": [0.22, 0.22, 12.4, 12.7, 12.9], "RPBE": [0.02, 0.02, 13.0, 13.1, 13.1], "log10_prefactor": 14.6}, {"step": "Co* → Co(s)", "values": "as above"}]}, "by_thermodynamics": {"about": "Each reactant's most favourable overall reaction by itself or with the film, whatever its rate, among the calculated solids and this network's gases, by rev-vdW-DF2's free energy at 300 °C.", "Co(iPr-amd)2": {"reaction": "Co(iPr-amd)2(g) → Co(s) + 15/2 C(s) + 2 N2(g) + 17/2 CH4(g)", "electronic energy, and free energy at 200, 300 and 400 °C with each gas at 1 bar, in eV": {"rev-vdW-DF2": [-4.5, -11.55, -12.83, -14.09], "r²SCAN+rVV10": [-3.9, -10.94, -12.23, -13.49], "optB88-vdW": [-4.57, -11.61, -12.9, -14.16], "RPBE": [-5.61, -12.66, -13.94, -15.2]}, "agreement": "The functionals agree on the sign at 300 °C, where they differ by up to 1.71 eV, or 13% of its mean size."}, "(CH3)3CNH2": {"reaction": "(CH3)3CNH2(g) → 5/4 C(s) + 1/2 N2(g) + 11/4 CH4(g)", "electronic energy, and free energy at 200, 300 and 400 °C with each gas at 1 bar, in eV": {"rev-vdW-DF2": [-0.53, -2.19, -2.48, -2.77], "r²SCAN+rVV10": [-0.49, -2.15, -2.44, -2.73], "optB88-vdW": [-0.62, -2.29, -2.58, -2.87], "RPBE": [-0.92, -2.58, -2.88, -3.17]}, "agreement": "The functionals agree on the sign at 300 °C, where they differ by up to 0.44 eV, or 17% of its mean size."}}, "decomposition_in_the_gas": {"method": "Single points in Gaussian bases in our DFT code, on PBE0-D3(BJ) structures, for the single steps that a search with the learned potential OrbMol-v2 found likeliest. Saddles have transition-state theory's rates, and bonds that break without one a ceiling, from rejoining at every collision. The rates are for 10 Pa of the vapour in 100 Pa of N2, and are forward ones alone, so less is lost where the products rejoin. Surfaces, chains and routes of several steps aren't counted, and can be far faster. Against 5 measured rates of silanes' and aluminium alkyls' eliminations at high pressure, the rates were off by a mean factor of 18.1 in ωB97M-V, 19.8 in PBE0-D3(BJ) and 86.0 in r²SCAN-D4. As free-energy barriers, in ωB97M-V, 8 differences between them of over 0.2 eV (0.68 on average) were 29% off, and 100% had the right sign. So ωB97M-V missed our pass mark (tenfold, with differences under 50% off and 85% right in sign). No transition metal's rate was checked, nor the slowing at low pressure. These rates aren't in the simulation.", "Co(iPr-amd)2": {"fastest_at_400_°C": "Co(iPr-amd)2 → CoH(iPr-amd) + CH3CH(CH3)NC(CH3)NC(CH3)CH3", "log10 of the calculated channels' forward rate per second at 200, 300 and 400 °C": {"ωB97M-V": [-5.5, -2.3, 0.0], "PBE0-D3(BJ)": [-6.2, -1.9, 0.3], "r²SCAN-D4": [-5.7, -0.9, 1.3], "ωB97M(2)": [-6.5, -2.5, -0.1]}}, "(CH3)3CNH2": {"fastest_at_400_°C": "(CH3)3CNH2 → CH3C(CH3)NH2 + CH3", "log10 of a ceiling on the calculated channels' forward rate per second at 200, 300 and 400 °C": {"ωB97M-V": [-17.9, -11.6, -7.0], "PBE0-D3(BJ)": [-16.1, -9.9, -5.6], "r²SCAN-D4": [-13.8, -7.9, -3.9], "ωB97M(2)": [-18.6, -12.3, -7.6], "CCSD(T)": [-18.3, -11.8, -7.1]}}}}, "simulated_growth": {"about": "Simulated every 25 °C. Growth is the metal's atoms a nm² in the last cycle, and counts from 0.15. It's unlimited, as in chemical vapour deposition, if it's over 30 or if a dose of the precursor by itself still deposits over a quarter as much after 200 to 1,900 s of it, on the shared steps, which lack any traps or routes that this cycle's add. That deposit may then still be changing, by tenfold or more. What one reactant deposits otherwise is named at about that share, and etching is a net loss of the metal. Such rates assume an endless supply of gas. Self-limited growth needn't be saturated, since the cycle may clear the residues that stop a reactant by itself. A window is where growth is self-limited, the metal's share of the deposit is within 9 at.% of the film's, the precursor doesn't go on depositing with its residues, and no foreign solid is named. One is named only if it's favoured at the end of every dose (in unlimited growth, of the precursor's), among the elements and the incomplete set of compounds, nearly all binary, that were calculated. The face also has to hold over one atom a nm² of each of its foreign elements, even if only in whole ligands, so a solid may be favoured within a window too. Of several, the one that gains most for each of its atoms is named, though another may be more stable. All four functionals put every checked deposition from a halide, a carbonyl or RuO4 too far uphill, by about half of its enthalpy's mean size, so a lack of growth, or etching, may be false even where they agree.", "doubt": "As the precursor lands, a ligand already lets go of much of its hold on the metal, so its binding includes that, and its first barriers aren't those of the whole molecule. Whether a search finds such a form is partly chance, and can make similar precursors' binding differ by over 2 eV. The precursor's carbon has no sink in the model's main runs, so any that stays shuts the face, and limits the growth by assumption. A lack of deposition by the precursor alone, or a window's upper end, is therefore no sign that it's stable. In the other limit, if its carbon can also become graphite with no barrier, which may be too easy, the precursor alone first goes on depositing at 375 °C in rev-vdW-DF2. Only bare C atoms and chains become graphite, so any other fragments can jam the face, and delay that by over 100 K. Each functional takes free Co(iPr-amd)2 at its own lowest spin, with 1 unpaired electron in rev-vdW-DF2, but 3 in r²SCAN+rVV10 and 3 in RPBE. On the face they all began from rev-vdW-DF2's spin, so one that favours another may bind it too weakly, by up to several tenths of an eV. Near or below the simulated amounts of C*, DFT's layers rebuild the face or react, so their saturation is unsure, and a real face may go on reacting.", "rev-vdW-DF2": {"outcomes": {"50 to 650 °C": "no growth of Co, with solid C favoured"}, "°C": [100, 150, 200, 250, 300, 350, 400], "Co in a cycle": [0, 0, 0, 0, 0, 0, 0], "Co from the precursor alone, with no sink for its carbon": [0, 0, 0, 0, 0, 0, 0], "Co from the precursor alone, if its residues can form solids, and its carbon graphite, with no barrier": [0.0096, 0, 0, 0, 0.016, 0.1, 0.6], "C left in broken ligands by its first dose": [10, 9.6, 8.4, 8.7, 10, 12]}, "r²SCAN+rVV10": {"outcomes": {"50 to 650 °C": "no growth of Co, with solid C favoured"}, "°C": [100, 150, 200, 250, 300, 350, 400], "Co in a cycle": [0, 0, 0, 0, 0, 0, 0], "Co from the precursor alone, with no sink for its carbon": [0, 0, 0, 0, 0, 0, 0], "Co from the precursor alone, if its residues can form solids, and its carbon graphite, with no barrier": [0, 0.03, 0.31, 2.1, 6.9, 28, 120], "C left in broken ligands by its first dose": [10, 8.7, 6.2, 7.0, 8.8, 9.4, 9.5], "at_400_°C_where_the_cycles_give_no_growth": {"left_on_each_nm2": {"C2*": 4.4, "C*": 1.1}}}, "optB88-vdW": {"outcomes": {"50 to 650 °C": "no growth of Co, with solid C favoured"}, "°C": [100, 150, 200, 250, 300, 350, 400], "Co in a cycle": [0, 0, 0, 0, 0, 0, 0], "Co from the precursor alone, with no sink for its carbon": [0, 0, 0, 0, 0, 0, 0], "Co from the precursor alone, if its residues can form solids, and its carbon graphite, with no barrier": [0.018, 0.026, 0.0083, 0, 0.018, 0.12, 0.72], "C left in broken ligands by its first dose": [10, 9.6, 9.4, 9.1, 8.8, 10, 12]}, "RPBE": {"outcomes": {"50 to 650 °C": "no growth of Co"}, "°C": [100, 150, 200, 250, 300, 350, 400], "Co in a cycle": [0, 0, 0, 0, 0, 0, 0], "Co from the precursor alone, with no sink for its carbon": [0, 0, 0, 0, 0, 0, 0], "Co from the precursor alone, if its residues can form solids, and its carbon graphite, with no barrier": [0, 0, 0, 0, 0, 0, 0], "C left in broken ligands by its first dose": [0, 0, 0, 0, 0, 0, 0], "at_400_°C_where_the_cycles_give_no_growth": {"left_on_each_nm2": {}}}, "rev-vdW-DF2, if every adsorbate crowds every other": {"50 to 650 °C": "no growth of Co, with solid C favoured"}}, "one_simulated_cycle": {"about": "Cycle 100 of rev-vdW-DF2's simulation at 400 °C, on each nm². Only the largest amounts are given.", "doses": [{"dose": "Co(iPr-amd)2", "gases_given_off_less_taken_up": {}, "left_after_its_purge": {"C*": 14}}, {"dose": "(CH3)3CNH2", "gases_given_off_less_taken_up": {}, "left_after_its_purge": {"C*": 14}}]}, "simulated_window_up_to_400_°C": {"rev-vdW-DF2": "none", "r²SCAN+rVV10": "none", "optB88-vdW": "none", "RPBE": "none", "agreement": "No functional has one.", "rev-vdW-DF2, if every adsorbate crowds every other": "none", "rev-vdW-DF2, if the steps whose tops weren't found have no barrier": "none"}}